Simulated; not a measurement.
{"formula": "NiSnTeO6", "space_group": "P-31c", "property": "electronic permittivity and Born charges", "method": {"name": "HSE06 perturbation theory, with the ions held, on the structure from r²SCAN+U (U = 2.4 eV on Ni), in its magnetic order", "program": "dft", "known_error": "In our tests of HSE06 on 15 magnetic insulators, beside four in which it gave no value or didn't finish, the electronic permittivity was typically 6% from the measured one, and no crystal's mean error was much over 10%, except in two compounds of Eu, whose values were 20 and 51% too high."}, "notes": ["The indices and the reflectance, at normal incidence, hold well below the gap and above the vibrations, and the polarisability is by Clausius and Mossotti's relation. A single permittivity is a mean over directions, and the single index and the reflectance follow from the mean electronic permittivity. The principal indices are listed lowest first, and the birefringence is their spread.", "Tensors have x along a and y in the plane of a and b, and a Born tensor is that of the atom at its site's listed position, with a row for each direction of the field.", "The structure's stability wasn't tested in HSE06.", "The values leave out spin–orbit coupling.", "The remaining notes are on the crystal's structure and ground state.", "In our tests on oxides of divalent Mn or Ni, the gap in r²SCAN with a U was mostly too narrow, by up to 1.8 eV.", "r²SCAN+U can choose the wrong magnetic order, or give one to a crystal that really has none."], "caution": "Some of these results are doubtful; see the notes after them.", "structure": {"cell": {"a": 5.073, "c": 8.894}, "sites": [["Ni", "2c", "1/3", "2/3", 0.25], ["Sn", "2b", 0, 0, 0], ["Te", "2d", "2/3", "1/3", 0.25], ["O", "12i", 0.0173, 0.3512, 0.6296]], "relaxed_in": "r²SCAN+U (U = 2.4 eV on Ni)", "starting_structure": "a calculated one from the Alexandria database"}, "values": {"electronic_permittivity": 4.22, "refractive_index": 2.05, "principal_refractive_indices": [2.001, 2.08, 2.08], "birefringence": 0.08, "reflectance_below_the_gap": 0.119, "electronic_polarisability_Å3_per_formula_unit": 12.2, "electronic_permittivity_tensor": [[4.33, 0, 0], [0, 4.33, 0], [0, 0, 4.0]], "born_charges_e": [{"site": "Ni", "mean": 1.94, "tensor": [[2.18, 0, 0], [0, 2.18, 0], [0, 0, 1.46]]}, {"site": "Sn", "mean": 4.79, "tensor": [[4.62, -0.49, 0], [0.49, 4.62, 0], [0, 0, 5.11]]}, {"site": "Te", "mean": 5.35, "tensor": [[5.58, 0, 0], [0, 5.58, 0], [0, 0, 4.9]]}, {"site": "O", "mean": -2.01, "tensor": [[-1.84, -0.07, 0.22], [-0.07, -2.29, -0.75], [0.17, -0.82, -1.91]]}]}, "ground_state": {"method": "r²SCAN+U", "program": "dft", "energy_above_hull_meV_per_atom": 40, "magnetic_order": "antiferromagnetic"}, "notes_on_the_results": {"notes": ["Where the gap without exact exchange is narrow or closed, as it is here, HSE06's electronic permittivity can be far off.", "The remaining notes are on the crystal's structure and ground state.", "The crystal lies 40 meV per atom above another structure of this formula, one built by analogy with a form of NiPtTeO₆, in space group P4_2nm."]}, "run_times": {"this_property": ["HSE06 single point (18 atoms, 48 k-points, spin-polarised): 63 s on 16 vCPUs (AMD EPYC).", "HSE06 DFPT permittivity and Born charges with their ground state (18 atoms, 48 k-points, further k-points of its own for the field's response, spin-polarised): 6.0 min on 32 vCPUs (AMD EPYC).", "Together these used 3.5 vCPU-hours."]}}